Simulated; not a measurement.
{"formula": "Rb2CeTeO6", "space_group": "Fm-3m", "property": "orbital make-up of the electronic states", "method": {"name": "r²SCAN, with Löwdin's projections of the states", "program": "our DFT code", "known_error": "In our tests on 61 crystals, our DFT code and VASP agreed within 0.05 eV on a centre and 1 point on a share nine times in ten, but another choice of orbitals often changes a share by 10 to 60% of itself, and typically moves a centre by 0.1 eV, or by 0.3 for an early metal's d and 0.7 for a metal's p."}, "notes": ["Our DFT code projects the states on free atoms' orbitals, made orthogonal by Löwdin's method, and our own script averages over energy, so counts and shares are approximate.", "A shell's centre is the mean energy of the middle 80% of its filled states, over all its element's atoms, and its marks are the means around their 10% and 90% points. Its count includes its share of the bonds, so a formally empty shell has one too.", "What a shell has below the lowest energy that is counted, as in the 2s bands of N, O and F, is left out, so its count can be short.", "Energies are from the valence-band top, and states are counted down to −12 eV, or −17 for Rb 4p and Te 5s. A shell may have gaps between its marks, so its centre is a mean and needn't be a level. Weight in a distant band can pull a mark far out, and the centre too.", "The shares of the highest filled and the lowest empty state are means over any states that are degenerate with them. Those within 0.3 eV can differ, since a flatter band nearby can outweigh that state.", "The rest of the states lies in shells that aren't named, such as most elements' outer s, or in no orbital, as between the atoms. Most metals' empty p shells aren't projected on, so their neighbours' counts and shares take in part of that weight.", "The d shell of Ce is wide enough to take in part of the neighbours' states, so its weight in the filled states can be too high.", "These states are calculated without spin–orbit coupling, which would split Ce 4f, Rb 4p and Te 5p.", "The remaining notes are on the crystal's structure and ground state.", "The gap in r²SCAN is typically 20 to 30% too narrow, by our tests."], "values": {"filled_shells": {"Rb 4p": {"electrons_per_atom": 5.9, "centre_eV": -8.38, "lower_mark_eV": -8.6, "upper_mark_eV": -7.7}, "Ce 5d": {"electrons_per_atom": 1.5, "centre_eV": -2.91, "lower_mark_eV": -7.4, "upper_mark_eV": -1.3}, "Ce 4f": {"electrons_per_atom": 0.9, "centre_eV": -1.43, "lower_mark_eV": -3.4, "upper_mark_eV": -0.6}, "Te 5s": {"electrons_per_atom": 0.7, "centre_eV": -8.86, "lower_mark_eV": -12.0, "upper_mark_eV": -8.2}, "Te 5p": {"electrons_per_atom": 1.3, "centre_eV": -4.81, "lower_mark_eV": -5.4, "upper_mark_eV": -4.0}, "O 2p": {"electrons_per_atom": 4.9, "centre_eV": -1.79, "lower_mark_eV": -4.9, "upper_mark_eV": -0.4}}, "shares_within_0.3_eV_of_the_valence_band_top_percent": {"O 2p": 97, "Ce 4f": 1, "the rest": 2}, "shares_within_0.3_eV_of_the_conduction_band_bottom_percent": {"Ce 4f": 94, "O 2p": 4, "the rest": 1}, "shares_of_the_highest_filled_state_percent": {"O 2p": 99, "the rest": 1}, "shares_of_the_lowest_empty_state_percent": {"Ce 4f": 100}}, "structure": {"cell": {"a": 8.408}, "sites": [["Rb", "8c", 0.25, 0.25, 0.25], ["Ce", "4a", 0, 0, 0], ["Te", "4b", 0.5, 0.5, 0.5], ["O", "24e", 0.2685, 0, 0]], "relaxed_in": "r²SCAN", "starting_structure": "a calculated one from the Alexandria database"}, "ground_state": {"method": "r²SCAN", "program": "our DFT code", "energy_above_hull_meV_per_atom": 0, "magnetic_order": "none"}, "notes_on_the_results": {"notes": ["The highest energy at which Rb 4p holds most of the states is −8.04 eV, with no empty range between that and the next filled states."]}, "run_times": {"this_property": ["Our DFT code, r²SCAN single point with density of states (10 atoms, 5×5×5 k-mesh, 12×12×12 k-mesh for the density of states): 7 s on 16 vCPUs (Intel Xeon)."]}}